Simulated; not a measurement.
{"material": "amorphous Mg₀.₅Si₀.₅O₁.₂₉N₀.₁₄ on monolayer WS₂", "family": "amorphous insulators on monolayer channels", "design": {"channel": "WS2", "host": "Si", "guest": "Mg", "share": 0.5, "nitrogen": 0.1}, "what": "one periodic stack of amorphous Mg₀.₅Si₀.₅O₁.₂₉N₀.₁₄ and monolayer WS₂, with two interfaces", "formula": "Mg28W12H8N8O76S24Si28", "method": "A stack is periodic, with one perfect trigonal prismatic sheet of 12 formula units between the two faces of a film of the insulator. The film was melted and quenched alone by the learned potential PET-MAD, with every mass set to 25 u, and four hydrogens on each face, which extra anions balance (two H₂O in an oxide). Restraints kept it within 21 Å, the anions apart, and each hydrogen on an anion near its face. That potential, with D3's dispersion, laid the sheet on the film and set the stack's height. Then r²SCAN+rVV10 relaxed its atoms for up to about eight steps at Γ, and r²SCAN at one other k-point lined up the sheet and the film's middle by the potentials at their atoms. The insulator's edges are medians over 6 cells of the glass alone, which PET-MAD quenched and r²SCAN relaxed. They are from PBE0 with 1/ε∞ of exact exchange, in one snapshot of PET-MAD's zero-point and 300 K vibrations. The sheet is cut from the 2H crystal, as r²SCAN+rVV10 relaxes that. Its edges are the free sheet's in HSE06, each moved as spin–orbit coupling moves r²SCAN's. The code is our DFT code, but for the crystal, the spin–orbit shifts and the glass's ε∞, which are VASP's.", "check_against_measurements": {"summary": "This method failed its check, against 20 barriers for holes by photoemission on MoS₂ and WS₂ of one or more layers. A change of insulator was 1.31 eV off (root mean square), where 0.5 was allowed and predicting no change gives 1.28. The values were 1.0 eV off, and the worst, one each of TiO₂ and ZnO, 2.5 eV. Three changes of channel on silica were 0.95 eV off, against 0.57. Six conduction edges by internal photoemission were from 0.4 eV too low to 1.4 eV too high. These figures are from before hydrogen was tethered to the anions in the melt. The channel's gap, which the barrier for electrons subtracts, is unchecked, as are the density, the permittivity and the bonds.", "properties": {}}, "caveats": ["The barriers rest on the dipoles of the film's faces, which the potential and the assumed amount of hydrogen set, and the standard errors leave that out. The potential feels no long-range field, and nothing keeps a film unpolarised. So a stack's barriers are for the film's middle, between faces whose own can differ by 2 eV. An insulator that is grown on a sheet may meet it quite differently, and its screening of the sheet's gap isn't included.", "A stack has a gap if r²SCAN gives it over 0.3 eV at its one k-point. The others are averaged in, and the mean is unsound if they are the majority.", "By our own rule, a cell is partly crystallised if its cations' strongest Bragg peak is over half a perfect crystal's. Glassy ones have 0.15 to 0.4 of it, and some lie between.", "The hybrid's gaps of these glasses can miss those of real films by about 2 eV either way. Silica's is 9.9 eV against a measured 8.9 (Afanas'ev and Stesmans, 2000).", "The quick quench leaves defects in some films, such as molecules of water, or silicon with under four anions."], "against_photoemission": "This very pair wasn't compared. In the check's SiO₂ on monolayer WS₂, the barrier for holes is 0.97 eV above one group's measured value. In the check's SiO₂ on multilayer WS₂, the insulator's conduction edge over the channel's valence edge is 0.59 eV above one group's measured value, and the barrier for holes is 0.85 eV above one group's measured value. Nitrogen moves the valence edge, and this design may miss by another amount.", "this_stack": {"electron_barrier_ev": 2.402, "hole_barrier_ev": 2.21, "r2scan_gap_at_one_k_point_ev": 2.354}, "mean_of_all_stacks": {"electron_barrier_ev": 1.965, "hole_barrier_ev": 2.645, "percent_with_a_gap": 87.5}, "partly_crystallised": false, "strongest_bragg_peak_of_the_cations": 0.191, "closest_pair_across_without_hydrogen": {"atoms": "S–Mg", "angstrom": 2.75}, "hydrogens_on_no_anion": 0, "oxygens_with_two_or_more_hydrogens": 0, "silicons_with_under_four_anions": 0, "quench_ps": 14.4, "structure_from_learned_potential": {"lattice_angstrom": [[10.97, 0.0, 0.0], [-5.485, 9.5, 0.0], [0.0, 0.0, 26.381]], "sites_fractional": [["W", 0.1552, 0.6811, 0.0805], ["S", 0.8212, 0.3454, 0.0213], ["S", 0.8231, 0.3478, 0.1399], ["W", 0.3215, 0.0137, 0.0819], ["S", 0.9888, 0.6814, 0.0213], ["S", 0.9877, 0.6795, 0.1398], ["W", 0.1544, 0.1807, 0.0804], ["S", 0.8224, 0.8478, 0.021], ["S", 0.8194, 0.8463, 0.1395], ["W", 0.322, 0.5144, 0.0798], ["S", 0.9877, 0.1799, 0.0212], ["S", 0.9877, 0.1802, 0.1398], ["W", 0.4879, 0.848, 0.0802], ["S", 0.1551, 0.5143, 0.0209], ["S", 0.1566, 0.5146, 0.1392], ["W", 0.4873, 0.3455, 0.0806], ["S", 0.1549, 0.0131, 0.0222], ["S", 0.1536, 0.0156, 0.1409], ["W", 0.6553, 0.6809, 0.0796], ["S", 0.3214, 0.3466, 0.021], ["S", 0.3214, 0.3476, 0.1389], ["W", 0.8212, 0.0135, 0.0804], ["S", 0.4886, 0.6814, 0.0205], ["S", 0.4897, 0.6821, 0.1382], ["W", 0.6551, 0.1801, 0.0813], ["S", 0.3214, 0.8487, 0.0214], ["S", 0.3217, 0.8467, 0.14], ["W", 0.8229, 0.5131, 0.0801], ["S", 0.4871, 0.179, 0.0226], ["S", 0.4891, 0.1811, 0.1409], ["W", 0.9873, 0.8465, 0.0812], ["S", 0.6548, 0.5126, 0.021], ["S", 0.6554, 0.5134, 0.1382], ["W", 0.9886, 0.3473, 0.0805], ["S", 0.6544, 0.0147, 0.0218], ["S", 0.6551, 0.0129, 0.14], ["O", 0.2779, 0.2015, 0.5778], ["O", 0.8216, 0.2659, 0.818], ["Mg", 0.2275, 0.5283, 0.4982], ["Mg", 0.746, 0.2847, 0.6059], ["Si", 0.2614, 0.0171, 0.6993], ["Mg", 0.7905, 0.822, 0.292], ["O", 0.4266, 0.5896, 0.4883], ["O", 0.8967, 0.085, 0.8361], ["O", 0.3089, 0.8967, 0.7085], ["O", 0.6186, 0.1789, 0.7213], ["Si", 0.6487, 0.1203, 0.4724], ["Mg", 0.5917, 0.6569, 0.8151], ["Si", 0.4285, 0.818, 0.8337], ["O", 0.9476, 0.8446, 0.5957], ["Mg", 0.6881, 0.8813, 0.3981], ["Si", 0.9373, 0.8508, 0.6588], ["O", 0.0738, 0.6133, 0.6068], ["O", 0.103, 0.8314, 0.5205], ["O", 0.7934, 0.4034, 0.6643], ["Mg", 0.4303, 0.2522, 0.4494], ["O", 0.8947, 0.7172, 0.329], ["Si", 0.5317, 0.5851, 0.2693], ["O", 0.2063, 0.1023, 0.4548], ["O", 0.7591, 0.1897, 0.3508], ["O", 0.1002, 0.3635, 0.3436], ["Mg", 0.1235, 0.9179, 0.4105], ["O", 0.8641, 0.6285, 0.4432], ["Si", 0.7719, 0.0961, 0.3056], ["O", 0.6676, 0.6978, 0.4283], ["N", 0.8251, 0.9118, 0.6743], ["O", 0.6877, 0.6502, 0.2407], ["O", 0.3669, 0.0367, 0.5592], ["Si", 0.6867, 0.3483, 0.7142], ["Mg", 0.213, 0.3347, 0.4004], ["Mg", 0.702, 0.0921, 0.7634], ["O", 0.9198, 0.1892, 0.7455], ["N", 0.6029, 0.9654, 0.8281], ["O", 0.7923, 0.2727, 0.4769], ["Mg", 0.8415, 0.5511, 0.3737], ["N", 0.1812, 0.6456, 0.343], ["O", 0.566, 0.3915, 0.7016], ["O", 0.0869, 0.5976, 0.4972], ["O", 0.4746, 0.8863, 0.6073], ["Si", 0.445, 0.9386, 0.5553], ["O", 0.3376, 0.8082, 0.5186], ["Si", 0.1851, 0.7653, 0.4915], ["O", 0.6448, 0.0319, 0.2664], ["N", 0.0118, 0.0535, 0.524], ["O", 0.1153, 0.4065, 0.5572], ["O", 0.0885, 0.4377, 0.6601], ["O", 0.0621, 0.6895, 0.7407], ["Si", 0.1031, 0.4998, 0.3779], ["O", 0.276, 0.6431, 0.734], ["O", 0.5698, 0.7289, 0.2973], ["O", 0.9929, 0.9155, 0.2623], ["O", 0.5284, 0.1372, 0.4419], ["Si", 0.7499, 0.9552, 0.8573], ["Mg", 0.5183, 0.692, 0.592], ["O", 0.1622, 0.9318, 0.336], ["Mg", 0.337, 0.5648, 0.6816], ["O", 0.7883, 0.9704, 0.3336], ["Mg", 0.5317, 0.997, 0.6741], ["Mg", 0.3399, 0.7931, 0.387], ["O", 0.3019, 0.8238, 0.803], ["O", 0.2845, 0.1198, 0.7438], ["Mg", 0.8728, 0.2262, 0.4143], ["Si", 0.033, 0.817, 0.2962], ["Mg", 0.3936, 0.3209, 0.7423], ["O", 0.7686, 0.9336, 0.5799], ["O", 0.1931, 0.4939, 0.4251], ["Si", 0.6247, 0.4414, 0.5522], ["O", 0.7337, 0.8045, 0.8555], ["O", 0.1077, 0.3582, 0.817], ["Mg", 0.9674, 0.6738, 0.5662], ["O", 0.783, 0.4511, 0.7599], ["Mg", 0.1114, 0.2295, 0.5719], ["Mg", 0.8828, 0.4756, 0.4781], ["O", 0.7938, 0.4855, 0.55], ["Si", 0.1474, 0.5147, 0.6054], ["O", 0.8634, 0.6858, 0.6751], ["N", 0.3985, 0.1959, 0.355], ["O", 0.0904, 0.7309, 0.2629], ["Mg", 0.2786, 0.4953, 0.786], ["O", 0.9167, 0.1973, 0.2733], ["O", 0.5418, 0.382, 0.5013], ["Si", 0.3323, 0.0465, 0.3229], ["O", 0.3766, 0.1025, 0.653], ["Si", 0.4953, 0.3778, 0.3563], ["Si", 0.8236, 0.7487, 0.4536], ["O", 0.4197, 0.8636, 0.8938], ["O", 0.4754, 0.7314, 0.3999], ["Si", 0.9548, 0.236, 0.8051], ["O", 0.5631, 0.2913, 0.5912], ["Si", 0.6714, 0.8052, 0.7079], ["O", 0.6507, 0.3993, 0.3692], ["Si", 0.8826, 0.9053, 0.5505], ["O", 0.4538, 0.448, 0.8044], ["Mg", 0.8609, 0.652, 0.7508], ["O", 0.0863, 0.4761, 0.259], ["Si", 0.8274, 0.0377, 0.6325], ["Mg", 0.6495, 0.5576, 0.6592], ["Si", 0.0714, 0.3291, 0.2816], ["O", 0.7037, 0.0323, 0.4394], ["Mg", 0.9905, 0.5501, 0.6792], ["O", 0.0994, 0.9401, 0.6771], ["Mg", 0.1405, 0.0995, 0.2379], ["N", 0.4275, 0.4364, 0.4029], ["O", 0.3189, 0.7186, 0.2501], ["O", 0.274, 0.3916, 0.7189], ["O", 0.7134, 0.0038, 0.9132], ["O", 0.2217, 0.8244, 0.4341], ["Mg", 0.5907, 0.1907, 0.3707], ["O", 0.8041, 0.7665, 0.5148], ["O", 0.6031, 0.5528, 0.5866], ["O", 0.7048, 0.7176, 0.751], ["O", 0.9438, 0.4495, 0.3965], ["O", 0.3186, 0.5933, 0.6089], ["Mg", 0.4938, 0.8588, 0.2862], ["O", 0.3944, 0.53, 0.2329], ["Si", 0.0331, 0.0654, 0.4594], ["Mg", 0.0739, 0.2743, 0.6965], ["O", 0.7328, 0.1115, 0.6365], ["Si", 0.5753, 0.008, 0.8912], ["O", 0.4214, 0.6706, 0.8242], ["O", 0.5928, 0.0491, 0.528], ["O", 0.3095, 0.0673, 0.2601], ["O", 0.0339, 0.1971, 0.4318], ["O", 0.4155, 0.9602, 0.3348], ["O", 0.6103, 0.908, 0.7218], ["Si", 0.3971, 0.1699, 0.5975], ["O", 0.5572, 0.6788, 0.6689], ["Mg", 0.1924, 0.0327, 0.5292], ["N", 0.5651, 0.1495, 0.9085], ["Si", 0.4865, 0.6047, 0.4314], ["O", 0.994, 0.153, 0.6309], ["O", 0.1791, 0.2853, 0.2577], ["N", 0.9382, 0.9084, 0.4292], ["Si", 0.2313, 0.7572, 0.7478], ["Si", 0.1636, 0.6386, 0.2804], ["O", 0.504, 0.4492, 0.3012], ["H", 0.7074, 0.5989, 0.2151], ["H", 0.3169, 0.4314, 0.24], ["H", 0.3408, 0.6473, 0.236], ["H", 0.3883, 0.0953, 0.2372], ["H", 0.6492, 0.2393, 0.9195], ["H", 0.4264, 0.3938, 0.8352], ["H", 0.8247, 0.3483, 0.8017], ["H", 0.4733, 0.1391, 0.921]]}, "structure_after_r2scan": {"lattice_angstrom": [[10.97, 0.0, 0.0], [-5.485, 9.5, 0.0], [0.0, 0.0, 26.381]], "sites_fractional": [["W", 0.1078, 0.7061, 0.0773], ["S", 0.7745, 0.3717, 0.0175], ["S", 0.7748, 0.3726, 0.1366], ["W", 0.2752, 0.039, 0.0777], ["S", 0.9414, 0.707, 0.0179], ["S", 0.9404, 0.7042, 0.1371], ["W", 0.1071, 0.2062, 0.0769], ["S", 0.7759, 0.8729, 0.0179], ["S", 0.7729, 0.8716, 0.1373], ["W", 0.2747, 0.5395, 0.0764], ["S", 0.9402, 0.2051, 0.0175], ["S", 0.9411, 0.2062, 0.1369], ["W", 0.4411, 0.8728, 0.0769], ["S", 0.1074, 0.5396, 0.0174], ["S", 0.1086, 0.5394, 0.1363], ["W", 0.4403, 0.3714, 0.0763], ["S", 0.1073, 0.0379, 0.0187], ["S", 0.1091, 0.0414, 0.1377], ["W", 0.6083, 0.706, 0.0768], ["S", 0.2734, 0.3718, 0.0168], ["S", 0.274, 0.3723, 0.1352], ["W", 0.7744, 0.0387, 0.0775], ["S", 0.442, 0.7067, 0.0171], ["S", 0.4418, 0.7063, 0.1356], ["W", 0.6078, 0.2053, 0.0772], ["S", 0.2742, 0.873, 0.0177], ["S", 0.275, 0.8719, 0.137], ["W", 0.7748, 0.5388, 0.0768], ["S", 0.4407, 0.2039, 0.0175], ["S", 0.442, 0.2069, 0.1368], ["W", 0.9403, 0.8717, 0.0783], ["S", 0.608, 0.539, 0.017], ["S", 0.6066, 0.5372, 0.1353], ["W", 0.9414, 0.3724, 0.0771], ["S", 0.6082, 0.039, 0.0181], ["S", 0.6074, 0.0388, 0.1369], ["O", 0.2939, 0.2057, 0.5765], ["O", 0.8373, 0.2643, 0.8195], ["Mg", 0.2316, 0.5145, 0.4993], ["Mg", 0.7594, 0.2713, 0.6101], ["Si", 0.2729, 0.0173, 0.7009], ["Mg", 0.7977, 0.8122, 0.2941], ["O", 0.4411, 0.5806, 0.4953], ["O", 0.9105, 0.0841, 0.8399], ["O", 0.3238, 0.8999, 0.7109], ["O", 0.6324, 0.174, 0.7232], ["Si", 0.6584, 0.1108, 0.4729], ["Mg", 0.6043, 0.6573, 0.8177], ["Si", 0.4403, 0.8178, 0.8352], ["O", 0.9633, 0.8415, 0.5971], ["Mg", 0.7029, 0.8703, 0.4018], ["Si", 0.9502, 0.8444, 0.6605], ["O", 0.0896, 0.611, 0.607], ["O", 0.1134, 0.8241, 0.5198], ["O", 0.805, 0.3981, 0.6655], ["Mg", 0.4389, 0.2369, 0.4515], ["O", 0.903, 0.7065, 0.3315], ["Si", 0.5375, 0.5775, 0.2704], ["O", 0.2135, 0.0908, 0.4546], ["O", 0.7692, 0.1828, 0.3503], ["O", 0.1167, 0.3553, 0.3436], ["Mg", 0.1284, 0.9026, 0.4127], ["O", 0.8781, 0.6205, 0.4453], ["Si", 0.7832, 0.0871, 0.3063], ["O", 0.6767, 0.6826, 0.4327], ["N", 0.8384, 0.9039, 0.6764], ["O", 0.6978, 0.6343, 0.2453], ["O", 0.3759, 0.0373, 0.5569], ["Si", 0.6994, 0.3431, 0.7158], ["Mg", 0.2238, 0.3196, 0.4009], ["Mg", 0.7194, 0.0864, 0.7633], ["O", 0.9357, 0.1839, 0.7479], ["N", 0.6157, 0.9636, 0.8293], ["O", 0.8011, 0.2644, 0.4758], ["Mg", 0.8526, 0.5401, 0.376], ["N", 0.2005, 0.6372, 0.3432], ["O", 0.5788, 0.3858, 0.703], ["O", 0.1027, 0.5915, 0.497], ["O", 0.4729, 0.8984, 0.6122], ["Si", 0.454, 0.9387, 0.5572], ["O", 0.3516, 0.8055, 0.5202], ["Si", 0.1999, 0.7597, 0.4923], ["O", 0.6604, 0.0268, 0.2653], ["N", 0.0226, 0.0467, 0.5245], ["O", 0.1194, 0.3961, 0.5582], ["O", 0.0968, 0.4314, 0.6607], ["O", 0.0765, 0.6864, 0.7417], ["Si", 0.1203, 0.4913, 0.3785], ["O", 0.2939, 0.646, 0.7331], ["O", 0.5755, 0.7255, 0.2948], ["O", 0.9988, 0.9036, 0.2642], ["O", 0.5375, 0.1244, 0.4412], ["Si", 0.7614, 0.9561, 0.8604], ["Mg", 0.5053, 0.6288, 0.5723], ["O", 0.1696, 0.921, 0.3376], ["Mg", 0.3617, 0.5706, 0.681], ["O", 0.7944, 0.9595, 0.3354], ["Mg", 0.5434, 0.9913, 0.6774], ["Mg", 0.3563, 0.7863, 0.3882], ["O", 0.3133, 0.8211, 0.8042], ["O", 0.2938, 0.1203, 0.7452], ["Mg", 0.8822, 0.2174, 0.4143], ["Si", 0.0401, 0.8063, 0.2983], ["Mg", 0.4069, 0.3214, 0.7433], ["O", 0.7862, 0.9345, 0.5815], ["O", 0.2093, 0.483, 0.4259], ["Si", 0.6418, 0.4247, 0.5523], ["O", 0.7421, 0.804, 0.8606], ["O", 0.124, 0.3559, 0.8182], ["Mg", 0.9803, 0.6699, 0.5677], ["O", 0.797, 0.4463, 0.7613], ["Mg", 0.1198, 0.2213, 0.5736], ["Mg", 0.8981, 0.4673, 0.4804], ["O", 0.8116, 0.4768, 0.5507], ["Si", 0.1571, 0.5072, 0.6063], ["O", 0.8767, 0.6782, 0.6756], ["N", 0.4046, 0.1886, 0.3563], ["O", 0.0954, 0.7181, 0.2651], ["Mg", 0.2922, 0.4967, 0.7857], ["O", 0.932, 0.1844, 0.2754], ["O", 0.5614, 0.3703, 0.5006], ["Si", 0.3384, 0.0391, 0.3242], ["O", 0.3813, 0.1024, 0.6532], ["Si", 0.5032, 0.3707, 0.359], ["Si", 0.8348, 0.7385, 0.4567], ["O", 0.4313, 0.8706, 0.8945], ["O", 0.4868, 0.7191, 0.4053], ["Si", 0.97, 0.2334, 0.8072], ["O", 0.5779, 0.2787, 0.5913], ["Si", 0.6834, 0.7958, 0.7091], ["O", 0.6604, 0.3922, 0.3676], ["Si", 0.8953, 0.9006, 0.5527], ["O", 0.4647, 0.4478, 0.806], ["Mg", 0.874, 0.6479, 0.7523], ["O", 0.0946, 0.4665, 0.2597], ["Si", 0.8421, 0.0306, 0.6355], ["Mg", 0.6625, 0.5498, 0.6593], ["Si", 0.0846, 0.3213, 0.282], ["O", 0.714, 0.0228, 0.4401], ["Mg", 0.0027, 0.5474, 0.6799], ["O", 0.1111, 0.934, 0.6792], ["Mg", 0.1413, 0.0889, 0.2404], ["N", 0.4385, 0.4254, 0.408], ["O", 0.3251, 0.713, 0.2483], ["O", 0.2901, 0.3948, 0.7189], ["O", 0.7229, 0.0105, 0.9152], ["O", 0.2361, 0.817, 0.4344], ["Mg", 0.5999, 0.1827, 0.3704], ["O", 0.8156, 0.7591, 0.5176], ["O", 0.6137, 0.5329, 0.5859], ["O", 0.7199, 0.7143, 0.7543], ["O", 0.9607, 0.4418, 0.3966], ["O", 0.3296, 0.5819, 0.6071], ["Mg", 0.5019, 0.8574, 0.2834], ["O", 0.4092, 0.5246, 0.2298], ["Si", 0.0411, 0.0555, 0.4601], ["Mg", 0.0893, 0.2724, 0.6982], ["O", 0.747, 0.1031, 0.6409], ["Si", 0.5871, 0.014, 0.8907], ["O", 0.4321, 0.6695, 0.8272], ["O", 0.6035, 0.0435, 0.5291], ["O", 0.3118, 0.0603, 0.2615], ["O", 0.0419, 0.1863, 0.4316], ["O", 0.4249, 0.9545, 0.3334], ["O", 0.6225, 0.899, 0.7236], ["Si", 0.4077, 0.1667, 0.5974], ["O", 0.5728, 0.6679, 0.6707], ["Mg", 0.2006, 0.0258, 0.5302], ["N", 0.5806, 0.16, 0.9063], ["Si", 0.4977, 0.5925, 0.4363], ["O", 0.0093, 0.1463, 0.6337], ["O", 0.1922, 0.2804, 0.2561], ["N", 0.943, 0.8975, 0.4304], ["Si", 0.246, 0.7572, 0.7482], ["Si", 0.1737, 0.6294, 0.2811], ["O", 0.5011, 0.4444, 0.3053], ["H", 0.7266, 0.5694, 0.2339], ["H", 0.3298, 0.4264, 0.2363], ["H", 0.3492, 0.6439, 0.2341], ["H", 0.3944, 0.1032, 0.2401], ["H", 0.6694, 0.2528, 0.8997], ["H", 0.4286, 0.3949, 0.8369], ["H", 0.8385, 0.3445, 0.8018], ["H", 0.4946, 0.1639, 0.8951]]}, "definitions": "The barrier for holes is the channel's valence edge less the insulator's, and that for electrons is the insulator's conduction edge less the channel's. By our own rule, the glass's valence edge passes over one filled level for every 20 anions, which in oxides usually puts it 0.2 to 0.7 eV under the highest, and with nitrogen can put it further. Its conduction edge passes over up to as many empty levels that are spread over fewer than ten atoms.", "run_times": ["r²SCAN and HSE06 on the channel in our DFT code, 2 runs (3 to 12 atoms): 22 to 28 s each on 16 vCPUs (AMD EPYC, Intel Xeon).", "melt, quench and vibrations of the glass with PET-MAD, 6 runs (126 atoms): 2,773 to 2,915 s each on 4 vCPUs (AMD EPYC).", "r²SCAN relaxation of the glass in our DFT code, 6 runs (126 atoms): 111 to 414 s each on 16 vCPUs (AMD EPYC).", "levels of the glass in our DFT code, once with HSE06 and twice with dielectric-dependent PBE0, 6 runs (126 atoms): 285 to 457 s each on 16 vCPUs (AMD EPYC).", "melt and quench of the film with PET-MAD, 16 runs (148 atoms): 2,473 to 2,885 s each on 4 vCPUs (AMD EPYC).", "relaxation of the sheet on the film with PET-MAD and D3, 16 runs (184 atoms): 605 to 832 s each on 4 vCPUs (AMD EPYC).", "r²SCAN+rVV10 relaxation of the stack in our DFT code, 16 runs (184 atoms): 73 to 186 s each on 16 vCPUs (AMD EPYC, Intel Xeon)."]}